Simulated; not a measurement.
{"formula": "LaRu4B4", "space_group": "P4_2/n", "property": "vacancy", "of": {"defect": "B vacancy", "charge": 0}, "method": {"name": "r²SCAN supercell, relaxed in a fixed cell", "program": "dft", "known_error": "In 25 pure metals the vacancy's energy was 0.3 eV from the measured one on average and up to 1.1 eV off; no alloy or metallic compound was checked, and of magnetic compounds only two oxides, whose O vacancies were 0.3 and 0.9 eV too high."}, "notes": ["It is in a supercell of 72 atoms that repeats every 10.7 Å.", "In the compound the chemical potential of B is at most its element's, and wherever it is lower, the vacancy costs less by as much."], "caution": "The crystal's structure or ground state is in some doubt; see the notes after the results.", "values": {"formation_energy_with_its_atom_put_in_its_element_eV": 2.54, "the_same_with_no_atom_moved_eV": 2.72, "element_as": "α-rhombohedral B (space group R-3m)", "change_of_net_moment_muB": 0.0}, "structure": {"origin_choice": 2, "cell": {"a": 7.563, "c": 3.988}, "sites": [["La", "2a", 0.25, 0.25, 0.25], ["Ru", "8g", 0.1063, 0.6427, 0.1424], ["B", "8g", 0.0375, 0.9157, 0.1419]], "relaxed_in": "r²SCAN", "starting_structure": "a measured one from the Crystallography Open Database"}, "ground_state": {"method": "r²SCAN", "program": "dft", "energy_above_hull_meV_per_atom": 10, "magnetic_order": "none"}, "notes_on_the_results": {"notes": ["Relaxing moves the nearest atoms: 1 B by 0.11 Å outwards; 3 Ru by between 0.13 Å inwards and 0.01 Å outwards.", "A learned potential (PET-OMat) gave DFT its first guess, and found no other low minimum by pushing the atoms around this vacancy.", "The remaining notes are on the crystal's structure and ground state.", "Learned potentials relaxed some other structures of this formula and put them higher, and DFT didn't calculate them, so one may still be lower."]}, "run_times": {"this_property": ["The learned potential PET-OMat, relaxations of a supercell with a vacancy (71 atoms, 1 defect position): 29 s on 16 vCPUs (AMD EPYC).", "r²SCAN relaxation in a fixed cell, 2 runs (16 k-points, 5 steps): 30 s (72 atoms) and 63 s (71 atoms) on 16 vCPUs.", "r²SCAN single point, 5 runs: from 22 s (18 atoms, 800 k-points) to 8.9 min (71 atoms, 200 k-points) on 16 vCPUs (Intel Xeon), summing to 15 min.", "r²SCAN single point (18 atoms, 64 k-points): 6 s on 4 vCPUs (AMD EPYC).", "Together these used 4.5 vCPU-hours.", "Its runs, timed or not, include those on the perfect crystal, but not any shared ones behind its element's energy."]}}